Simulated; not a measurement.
{"formula": "NbS2", "space_group": "P6_3/mmc", "property": "Bader charges", "method": {"name": "r²SCAN+rVV10, with Bader's analysis of the density", "program": "our DFT code", "known_error": "In our tests on over 100 crystals, our DFT code's and VASP's mean charges of an element differed by 0.01 e in the median, and by about 0.3 e at most, in perchlorates, where our DFT code's match a calculation with all the electrons."}, "notes": ["A Bader charge is not an oxidation state: in a salt it's usually smaller, and in an alloy it also counts how the atoms share the space.", "Our own script averages the atoms' charges, and gives any maximum of the density on a bond between two like atoms of a non-metal or metalloid to those atoms.", "The remaining notes are on the crystal's structure and ground state.", "r²SCAN+rVV10 can choose the wrong magnetic order, or give one to a crystal that really has none."], "caution": "The crystal's structure or ground state is in some doubt; see the notes after the results.", "structure": {"cell": {"a": 3.34, "c": 12.139}, "sites": [["Nb", "2b", 0, 0, 0.25], ["S", "4f", "1/3", "2/3", 0.1216]], "relaxed_in": "r²SCAN+rVV10", "starting_structure": "a calculated one from the Materials Project"}, "values": {"mean_charges_e": {"Nb": 1.73, "S": -0.87}, "mean_basin_volumes_Å3": {"Nb": 12.6, "S": 23.0}}, "ground_state": {"method": "r²SCAN+rVV10", "program": "our DFT code", "energy_above_hull_meV_per_atom": 0, "magnetic_order": "antiferromagnetic"}, "notes_on_the_results": {"notes": ["The remaining notes are on the crystal's structure and ground state.", "In its magnetic order, a distortion shifts atoms by up to 0.02 Å, which is averaged out in the structure that is given.", "Calculated moments can open a gap as narrow as this crystal's in one that is really a metal, as r²SCAN's do in TaSe₂, though a real gap may also be wider."]}, "run_times": {"this_property": ["Our DFT code, r²SCAN+rVV10 single point with Bader charges (24 atoms, 256 k-points, spin-polarised): 1.7 min on 16 vCPUs (AMD EPYC)."]}}